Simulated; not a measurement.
{"formula": "Ba2CaMoO6", "space_group": "Fm-3m", "property": "vacancy", "of": {"defect": "Ca vacancy", "charge": 0}, "method": {"name": "r²SCAN supercell, relaxed in a fixed cell", "program": "dft", "known_error": "In 25 pure metals the vacancy's energy was 0.3 eV from the measured one on average and up to 1.1 eV off, and five vacancies other than O's in compounds with a gap were 0.2 to 1.1 eV too low; no alloy or metallic compound was checked, and of magnetic compounds only two oxides, whose O vacancies were 0.3 and 0.9 eV too high."}, "notes": ["Only the neutral defect was calculated, though in a crystal with a gap a charged one may cost less.", "The remaining notes are on the crystal's structure and ground state.", "The gap in r²SCAN is typically 20 to 30% too narrow, by our tests."], "values": {"formation_energy_with_its_atom_put_in_its_element_eV": null, "element_as": null, "change_of_net_moment_muB": null}, "structure": {"cell": {"a": 8.391}, "sites": [["Ba", "8c", 0.25, 0.25, 0.25], ["Ca", "4a", 0, 0, 0], ["Mo", "4b", 0.5, 0.5, 0.5], ["O", "24e", 0.2712, 0, 0]], "relaxed_in": "r²SCAN", "starting_structure": "a measured one from the Crystallography Open Database"}, "ground_state": {"method": "r²SCAN", "program": "dft", "energy_above_hull_meV_per_atom": 0, "magnetic_order": "none"}, "notes_on_the_results": {"notes": ["Its energy isn't settled. One Ba lies 7.0 Å away, about as far as the supercell reaches, yet its bond to one O, which is 4.6 Å from the defect, goes from 3.06 to 3.55 Å. So the distortion may be that of the defect and its copies together, and a lone one's may differ. In a supercell of 60 atoms that repeats every 10.3 Å, the calculation gave 8.74 eV for the vacancy, against fcc Ca (space group Fm-3m). The vacancy is set against the supercell relaxed without it, which lies 0.10 eV under the undistorted crystal. A lone vacancy's energy in this crystal may be very different, so nothing here counts as a value. A learned potential (PET-OMat) gave DFT its first guess. A further starting structure for DFT had a new bond between two of the vacancy's anions. That gave the lowest form. Its lead over the other forms may include the crystal's own gain."]}, "run_times": {"this_property": ["The learned potential PET-OMat, relaxations of a supercell with a vacancy (59 atoms, 1 defect position): 42 s on 16 vCPUs (AMD EPYC).", "r²SCAN relaxation in a fixed cell, 4 runs (8 k-points): from 22 s (59 atoms, spin-polarised, 4 steps) to 37 s (60 atoms, 6 steps) on 16 vCPUs (AMD EPYC), summing to 2.0 min.", "r²SCAN single point, 6 runs: from 15 s (59 atoms, 8 k-points, spin-polarised) to 39 s (59 atoms, 3×3×3 k-mesh) on 16 vCPUs (AMD EPYC), summing to 2.2 min.", "r²SCAN single point, 3 runs: from 9 s (10 atoms, 48 k-points) to 27 s (59 atoms, 8 k-points) on 4 vCPUs (AMD EPYC), summing to 48 s.", "Together these used 82 vCPU-minutes.", "Its runs, timed or not, include those on the perfect crystal, but not any shared ones behind its element's energy."]}}